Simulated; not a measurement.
{"formula": "MgMnSe2", "space_group": "P-4m2", "property": "lattice thermal conductivity", "of": {"temperature_K": 600}, "method": {"name": "the phonons' Boltzmann equation with three-phonon, four-phonon and isotope scattering but none by spins, and wave-like tunnelling between branches, on forces from r²SCAN+rVV10", "program": "The DFT code, phono3py 4.13 and FourPhonon 1.3, with our own scripts for the force constants", "known_error": "In our tests near 300 K, some in PBEsol, crystals that were too anharmonic for this method or had imaginary modes came out at 0.3 to 4 times the measured value."}, "notes": ["The crystal is taken as perfectly ordered, and any mixing of its elements on one kind of site, as in a solid solution, would usually lower the conductivity, and greatly if their masses differ widely.", "The forces are those of the antiferromagnetic state that was calculated, at 0 K. Heat that the spins carry is left out, and so is their scattering of phonons. That scattering would lower the lattice's part, above all where the spins are disordered. In our test at 300 K, MnF₂, MnO and MnTe, and NiO and Fe₂O₃ with a U, came out at 0.7 to 1.4 times their measured conductivities, but Cr₂O₃ at 3.4 times.", "Wavevectors q are in the reciprocal axes of the conventional cell.", "The remaining notes are on the crystal's structure and ground state.", "Without a U, the gap in r²SCAN+rVV10 of a compound with moments on an open d shell can be several times too narrow.", "r²SCAN+rVV10 can choose the wrong magnetic order, or give one to a crystal that really has none."], "caution": "Some of these results are doubtful; see the notes after them.", "structure": {"cell": {"a": 4.152, "c": 5.878}, "sites": [["Mg", "1a", 0, 0, 0], ["Mn", "1c", 0.5, 0.5, 0.5], ["Se", "2g", 0, 0.5, 0.255]], "relaxed_in": "r²SCAN+rVV10", "starting_structure": "a calculated one, made by putting other elements into a structure from the Materials Project or the Crystallography Open Database and relaxing it with the learned potential PET-OMat"}, "values": {"conductivity_W_per_m_K": null}, "ground_state": {"method": "r²SCAN+rVV10", "program": "dft", "energy_above_hull_meV_per_atom": 29, "magnetic_order": "antiferromagnetic"}, "notes_on_the_results": {"notes": ["The conductivity isn't settled, since in displacements as large as thermal motion's at 600 K the cubic forces are 31.9% of the harmonic ones, and we trust force constants of the lattice at rest only up to 30%. Its phonons' widths are on average 3.2% of their frequencies. The fitted force constants give no imaginary phonon.", "The solution itself came to 5.58 W/(m K), as a mean over directions. That and the figures below may be far off, and count as no values. In our tests, crystals that were too anharmonic mostly came out at 0.4 to 0.9 times their measured conductivities, but CuI at 4 times. The force constants were fitted to the forces in 90 randomly displaced supercells, with Born charges found by perturbation theory with PBEsol+U, on the crystal as relaxed in that, with a U of 3.9 eV on Mn.", "The conductivity is the same in every direction, to within 0.1%.", "The heat capacity is 1.61 MJ/(m³ K). In displacements as large as classical thermal motion's, the cubic forces are 32% of the harmonic ones. The strongest bonds set that figure, which says little of a loosely held atom. Over all the modes, most of which carry little heat, the phonons' widths are on average 3.2% of their frequencies, and would be 1.5% without four-phonon scattering. Four-phonon collisions make 33% of the scattering of those that carry the heat.", "Half of the heat is carried by phonons below 38 cm⁻¹, and nine tenths below 89, in a spectrum that reaches 336 and whose widest gap runs from 240 to 273. Half is carried by free paths of over 63 nm, in modes that hold 1.1% of the heat capacity. Half is carried by phonons that are faster than 2.3 km/s, and half by those that live longer than 29 ps. These medians follow whichever modes still carry the heat, so more scattering can raise them.", "By frequency, in steps of 20 cm⁻¹ from zero, the shares of the heat are 11, 42, 23, 10, 6 and 3%, with 5% above 120. By branch, counted from the lowest at each wavevector, the first 6 carry 24, 31, 28, 6, 8 and 1%, and the other 6 together 1%.", "These are the 8 modes with the largest shares of the heat on this mesh of 3,757 wavevectors, each with its number of equivalent wavevectors, its frequency, speed and lifetime, and their joint share: branch 3 at q = (1/17, 0, 1/13), ×8, 31 cm⁻¹, 4.7 km/s, 91 ps, 5.0%; branch 3 at q = (1/17, 0, 0), ×4, 20 cm⁻¹, 4.2 km/s, 130 ps, 3.7%; branch 3 at q = (1/17, 1/17, 1/13), ×8, 35 cm⁻¹, 4.3 km/s, 65 ps, 2.7%; branch 3 at q = (1/17, 1/17, 0), ×4, 27 cm⁻¹, 4.0 km/s, 83 ps, 1.7%; branch 2 at q = (2/17, 1/17, 2/13), ×16, 31 cm⁻¹, 2.6 km/s, 58 ps, 1.4%; branch 3 at q = (2/17, 1/17, 1/13), ×16, 50 cm⁻¹, 4.2 km/s, 20 ps, 1.4%; branch 3 at q = (1/17, 0, 2/13), ×8, 44 cm⁻¹, 4.4 km/s, 35 ps, 1.3%; branch 2 at q = (1/17, 0, 0), ×4, 13 cm⁻¹, 2.8 km/s, 110 ps, 1.3%. The modes nearest Γ also stand for the longer waves that the mesh misses, so their shares, and those of the lowest frequencies, depend on the mesh. The four-phonon rates are sampled at random, so the lifetime and share of a mode that is scattered mostly that way can be far off.", "It would be 57% higher without four-phonon scattering, 1% higher with one isotope of each element, and 1% lower by relaxation times, which treat every collision as resisting the flow. Tunnelling between modes gives 2% of it, or 0.11 W/(m K), which is left out of the shares of the heat above. Our own correction for the longest sound waves, which phono3py's mesh samples poorly, gives 9% of the conductivity. In grains of 100 nm, whose walls scatter every phonon, it is 3.30 W/(m K), or 59% as much. That includes 0.11 W/(m K) of tunnelling, which was calculated again with the walls' scattering added to the modes' widths. Of the heat in those grains, tunnelling aside, half is carried below 50 cm⁻¹ and nine tenths below 109, and the lowest three branches carry 74%. With tunnelling, the conductivity within such a grain is 3.37 W/(m K) along a, 3.37 along b and 3.15 along c.", "By the fitted force constants, the lowest optical mode at Γ is 72 cm⁻¹, moving the atoms mostly perpendicular to c, with 65% of its kinetic energy on Se, 21% on Mn and 14% on Mg; and the lowest mode of the waves that double the cell, at R, is 47 cm⁻¹, with 68% of its kinetic energy on Se, 18% on Mn and 14% on Mg. A mode can be low because its atoms are heavy, so these shares needn't show which atom is held most loosely.", "A separate calculation of its harmonic spectrum, by frozen waves, found no imaginary mode at its own wavevectors."]}, "run_times": {"this_property": ["Drawing of randomly displaced supercells: 1 s on 4 vCPUs (AMD EPYC).", "r²SCAN+rVV10 single point, 94 runs (spin-polarised): from 10 s (32 atoms, 9 k-points) to 50 s (40 atoms, 12 k-points) on 16 vCPUs (AMD EPYC), summing to 34 min.", "PBEsol+U single point, 2 runs (8 atoms, spin-polarised): 9 s (75 k-points) and 12 s (200 k-points) on 4 vCPUs (AMD EPYC).", "PBEsol+U relaxation (8 atoms, 75 k-points, spin-polarised, 4 steps): 11 s on 4 vCPUs (AMD EPYC).", "PBEsol+U single point with band energies, 2 runs (8 atoms, 200 k-points, spin-polarised): 14 s (bands at 3 k-points) and 33 s (bands at 49 k-points) on 4 vCPUs (AMD EPYC).", "PBEsol+U DFPT permittivity and Born charges with their ground state (8 atoms, 75 k-points, further k-points of its own for the field's response, spin-polarised): 18 s on 16 vCPUs (AMD EPYC).", "phono3py and FourPhonon, phonon Boltzmann transport with three-phonon scattering and randomly sampled four-phonon processes, after a fit of force constants to given forces (4 atoms, 3,757 three-phonon q-points): 3.3 min on 16 vCPUs (AMD EPYC).", "Together these used 10 vCPU-hours."]}}